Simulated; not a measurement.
{"series": "A free film of polar orthorhombic (Pca2₁) ZrO2 with (111) faces, 2 layers of cations thick, bare", "what_changes": "the strain", "about": "These values are gathered from the members' own records, and the series may have further members that aren't given here. A pair of members is compared in the methods that have both. The methods disagree on it if two put it in opposite orders, each by more than any stated margin, and it's otherwise too close to tell if one is within that margin. Signs are counted likewise. A percentage is null where the mean size is within the margin. Agreement between methods doesn't show that they're right.", "quantities": [{"quantity": "the film's energy over the compound's usual crystal, in meV per cation", "methods_and_checks": ["Single points, in VASP unless another code is named, on r²SCAN+rVV10 structures that the learned potential PET-MAD searched, at 0 K with static nuclei. One-shot HSE06 is HSE06's energy and levels on r²SCAN+rVV10's orbitals, without self-consistency. r²SCAN+rVV10's bare surface energies, as means over Wulff shapes, against 17 measured on oxides, nearly all by calorimetry on powders: 28% off on average (our mark is 25%), and 7 are too large in size; the changes between them are 79% off (mark 50%), and 37 of 49 go the right way. This missed our marks. The measurements disagree too: monoclinic ZrO2 has 3.45 J/m² by its heat of solution (Radha et al., 2009), and 1.93 by that of adsorbing water (Drazin and Castro, 2015). r²SCAN+rVV10's shifts of the outer atoms, against 18 from diffraction on TiO2, Al2O3, MgO and ZnO: 64% off on average (our mark is 40%), and 12 are too large in size; 16 of 18 have the right sign. This missed our marks. A search with twice the effort, from another seed, found a lower form, by over 0.02 J/m², in 0 of 40 bare films that keep their phase. The largest gain was 0.00 J/m², or 0% of their mean surface energy. The records give the forms so found, but a film with no such start may have missed as much."], "members": [{"member": "at its crystal's own lattice", "note": "Its faces have over 11 μC/cm² of uncancelled charge. Its polar shift is only rough, and can be off by up to 40% of the crystal's. It's taken from its middle cations' bonded anions alone, as the film is too thin or too rearranged for their whole cages.", "r²SCAN+rVV10": 1071.8, "r²SCAN": 928.3, "PBEsol": 888.2, "LDA": 1045.9, "one-shot HSE06": 870.5, "HSE06": 870.0}, {"member": "with its lattice free", "note": "It has left its phase, as it was cut.", "r²SCAN+rVV10": 808.8, "r²SCAN": 698.0, "PBEsol": 638.0, "LDA": 720.7, "one-shot HSE06": 630.0, "HSE06": 628.2}], "agreement": {"margin": 7.0, "all methods": {"on_each_member's_sign": {"agree": 2, "disagree": 0}, "on_each_pair's_order": {"agree": 1, "disagree": 0}}, "r²SCAN against r²SCAN+rVV10": {"on_each_member's_sign": {"agree": 2, "disagree": 0}, "on_each_pair's_order": {"agree": 1, "disagree": 0}, "mean_difference": -127.0, "mean_absolute_difference_as_percent_of_the_mean_size": 13.5, "mean_absolute_difference_in_changes_between_members_as_percent_of_their_mean_size": 12.4}, "PBEsol against r²SCAN+rVV10": {"on_each_member's_sign": {"agree": 2, "disagree": 0}, "on_each_pair's_order": {"agree": 1, "disagree": 0}, "mean_difference": -177.0, "mean_absolute_difference_as_percent_of_the_mean_size": 18.8, "mean_absolute_difference_in_changes_between_members_as_percent_of_their_mean_size": 4.9}, "LDA against r²SCAN+rVV10": {"on_each_member's_sign": {"agree": 2, "disagree": 0}, "on_each_pair's_order": {"agree": 1, "disagree": 0}, "mean_difference": -57.0, "mean_absolute_difference_as_percent_of_the_mean_size": 6.1, "mean_absolute_difference_in_changes_between_members_as_percent_of_their_mean_size": 23.7}, "one-shot HSE06 against r²SCAN+rVV10": {"on_each_member's_sign": {"agree": 2, "disagree": 0}, "on_each_pair's_order": {"agree": 1, "disagree": 0}, "mean_difference": -190.0, "mean_absolute_difference_as_percent_of_the_mean_size": 20.2, "mean_absolute_difference_in_changes_between_members_as_percent_of_their_mean_size": 8.6}, "HSE06 against r²SCAN+rVV10": {"on_each_member's_sign": {"agree": 2, "disagree": 0}, "on_each_pair's_order": {"agree": 1, "disagree": 0}, "mean_difference": -191.0, "mean_absolute_difference_as_percent_of_the_mean_size": 20.3, "mean_absolute_difference_in_changes_between_members_as_percent_of_their_mean_size": 8.1}}}, {"quantity": "the film's gap, in eV", "methods_and_checks": ["Single points, in VASP unless another code is named, on r²SCAN+rVV10 structures that the learned potential PET-MAD searched, at 0 K with static nuclei. One-shot HSE06 is HSE06's energy and levels on r²SCAN+rVV10's orbitals, without self-consistency. The crystals' ionisation energies in HSE06, one-shot or self-consistent, against 9 from photoemission on oxides and GaN: 7% off on average (our mark is 10%), and 3 are too large in size; the changes between them are 71% off (mark 50%), and 24 of 27 go the right way. This missed our marks. A search with twice the effort, from another seed, found a lower form, by over 0.02 J/m², in 0 of 40 bare films that keep their phase. The largest gain was 0.00 J/m², or 0% of their mean surface energy. The records give the forms so found, but a film with no such start may have missed as much. One-shot gaps are wider than self-consistent ones by 10% in TiO2, 32% in CeO2, and within 5% of them in our other compounds that had both."], "members": [{"member": "at its crystal's own lattice", "note": "Its faces have over 11 μC/cm² of uncancelled charge. Its polar shift is only rough, and can be off by up to 40% of the crystal's. It's taken from its middle cations' bonded anions alone, as the film is too thin or too rearranged for their whole cages.", "r²SCAN+rVV10": 4.16, "one-shot HSE06": 5.36, "HSE06": 5.24}, {"member": "with its lattice free", "note": "It has left its phase, as it was cut.", "r²SCAN+rVV10": 4.62, "one-shot HSE06": 5.84, "HSE06": 5.75}], "agreement": {"margin": 0.05, "all methods": {"on_each_member's_sign": {"agree": 2, "disagree": 0}, "on_each_pair's_order": {"agree": 1, "disagree": 0}}, "one-shot HSE06 against r²SCAN+rVV10": {"on_each_member's_sign": {"agree": 2, "disagree": 0}, "on_each_pair's_order": {"agree": 1, "disagree": 0}, "mean_difference": 1.21, "mean_absolute_difference_as_percent_of_the_mean_size": 27.6, "mean_absolute_difference_in_changes_between_members_as_percent_of_their_mean_size": 4.3}, "HSE06 against r²SCAN+rVV10": {"on_each_member's_sign": {"agree": 2, "disagree": 0}, "on_each_pair's_order": {"agree": 1, "disagree": 0}, "mean_difference": 1.1, "mean_absolute_difference_as_percent_of_the_mean_size": 25.2, "mean_absolute_difference_in_changes_between_members_as_percent_of_their_mean_size": 10.9}}}, {"quantity": "the vacuum's level beside the polarisation's negative face, over that beside its positive one, in eV", "methods_and_checks": ["Single points, in VASP unless another code is named, on r²SCAN+rVV10 structures that the learned potential PET-MAD searched, at 0 K with static nuclei. One-shot HSE06 is HSE06's energy and levels on r²SCAN+rVV10's orbitals, without self-consistency. It hasn't been checked against measurements. A search with twice the effort, from another seed, found a lower form, by over 0.02 J/m², in 0 of 40 bare films that keep their phase. The largest gain was 0.00 J/m², or 0% of their mean surface energy. The records give the forms so found, but a film with no such start may have missed as much."], "members": [{"member": "at its crystal's own lattice", "note": "Its faces have over 11 μC/cm² of uncancelled charge. Its polar shift is only rough, and can be off by up to 40% of the crystal's. It's taken from its middle cations' bonded anions alone, as the film is too thin or too rearranged for their whole cages.", "r²SCAN+rVV10": 0.35, "r²SCAN": 0.35, "PBEsol": 0.32, "LDA": 0.33}, {"member": "with its lattice free", "note": "It has left its phase, as it was cut.", "r²SCAN+rVV10": 0.35, "r²SCAN": 0.35, "PBEsol": 0.34, "LDA": 0.34}], "agreement": {"margin": 0.05, "all methods": {"on_each_member's_sign": {"agree": 2, "disagree": 0}, "on_each_pair's_order": {"agree": 0, "disagree": 0, "too_close_to_tell": 1}}, "r²SCAN against r²SCAN+rVV10": {"on_each_member's_sign": {"agree": 2, "disagree": 0}, "on_each_pair's_order": {"agree": 0, "disagree": 0, "too_close_to_tell": 1}, "mean_difference": 0.0, "mean_absolute_difference_as_percent_of_the_mean_size": 0.0, "mean_absolute_difference_in_changes_between_members_as_percent_of_their_mean_size": null}, "PBEsol against r²SCAN+rVV10": {"on_each_member's_sign": {"agree": 2, "disagree": 0}, "on_each_pair's_order": {"agree": 0, "disagree": 0, "too_close_to_tell": 1}, "mean_difference": -0.02, "mean_absolute_difference_as_percent_of_the_mean_size": 5.7, "mean_absolute_difference_in_changes_between_members_as_percent_of_their_mean_size": null}, "LDA against r²SCAN+rVV10": {"on_each_member's_sign": {"agree": 2, "disagree": 0}, "on_each_pair's_order": {"agree": 0, "disagree": 0, "too_close_to_tell": 1}, "mean_difference": -0.015, "mean_absolute_difference_as_percent_of_the_mean_size": 4.3, "mean_absolute_difference_in_changes_between_members_as_percent_of_their_mean_size": null}}}]}